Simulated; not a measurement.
{"formula": "Hf2TiPt4Sb4", "space_group": "I-42m", "property": "lattice thermal conductivity", "of": {"temperature_K": 600}, "method": {"name": "the phonons' Boltzmann equation with three-phonon, four-phonon and isotope scattering, and wave-like tunnelling between branches, on forces from r²SCAN", "program": "The DFT code, phono3py 4.13 and FourPhonon 1.3, with our own scripts for the force constants", "known_error": "In our test of r²SCAN near 300 K on 44 crystals that are bonded in three dimensions, it lay typically 13% above single crystals' measured values and 50% above polycrystals', and one in ten was off by a factor of 2."}, "notes": ["Hf and Ti are ordered here on sites with like surroundings, over which a real sample may mix them at random. The conductivity is the ordered model's. Scattering by disorder is left out, so the disordered alloy's may be several times lower, above all where it mixes unlike masses.", "The conductivity is a mean over directions, for the perfect lattice as it is at 0 K, whether or not that survives to this temperature.", "The force constants were fitted to the forces in 126 randomly displaced supercells, with Born charges found by perturbation theory with r²SCAN.", "The strongest bonds set the cubic forces' share, which says little of a loosely held atom.", "The carriers' medians are weighted by the heat that each mode carries, and that of the free path needn't be the product of the other two. These medians follow whichever modes still carry the heat, so more scattering can raise them.", "Branches are counted from the lowest at each wavevector.", "The phonons' mesh has 810 wavevectors, and a listed mode's share of the heat is that of all its equivalent wavevectors together. The modes nearest Γ also stand for the longer waves that the mesh misses, so their shares, and those of the lowest frequencies, depend on the mesh.", "Tunnelling between branches is in the conductivity, and is left out of the shares of the heat and of the medians.", "An element's sites are numbered in the order in which the structure lists them.", "Wavevectors q are in the reciprocal axes of the conventional cell.", "The values leave out spin–orbit coupling."], "caution": "The crystal's structure or ground state is in some doubt; see the notes after the results.", "values": {"conductivity_W_per_m_K": 4.9, "conductivity_by_axis_W_per_m_K": {"a": 5.1, "b": 5.1, "c": 4.6}, "isotopically_pure_conductivity_W_per_m_K": 5.0, "conductivity_in_100_nm_grains_W_per_m_K": 2.9, "conductivity_by_axis_within_one_100_nm_grain_W_per_m_K": {"a": 3.2, "b": 3.2, "c": 2.5}, "frequency_below_which_heat_is_carried_in_100_nm_grains_cm-1": {"50%": 53, "90%": 105}, "percent_of_heat_by_the_lowest_three_branches_in_100_nm_grains": 70, "lattice_thermal_diffusivity_mm2_per_s": 2.7, "isochoric_heat_capacity_MJ_per_m3_K": 1.83, "heat_carriers": {"median_free_path_nm": 55, "median_speed_km_per_s": 2.1, "median_lifetime_ps": 21, "percent_of_heat_capacity_that_carries_half_the_heat": 0.99}, "frequency_below_which_heat_is_carried_cm-1": {"50%": 42, "90%": 90}, "percent_of_heat_by_frequency_cm-1": {"0 to 20": 16, "20 to 40": 32, "40 to 60": 26, "60 to 80": 12, "80 to 100": 7, "100 to 120": 2, "over 120": 5}, "percent_of_heat_by_branch": {"1": 30, "2": 22, "3": 29, "4": 3, "5": 2, "6": 2, "7 to 33": 11}, "modes_that_carry_the_most_heat": [{"branch": 3, "at": "q = (1/9, 0, 0)", "equivalent_wavevectors": 4, "frequency_cm-1": 24, "speed_km_per_s": 4.0, "lifetime_ps": 110, "percent_of_heat": 5.5}, {"branch": 3, "at": "q = (1/9, 0, 1/5)", "equivalent_wavevectors": 8, "frequency_cm-1": 33, "speed_km_per_s": 4.0, "lifetime_ps": 41, "percent_of_heat": 3.6}, {"branch": 1, "at": "q = (1/9, 0, 1/5)", "equivalent_wavevectors": 8, "frequency_cm-1": 15, "speed_km_per_s": 1.9, "lifetime_ps": 170, "percent_of_heat": 3.5}, {"branch": 3, "at": "q = (0, 0, 1/5)", "equivalent_wavevectors": 2, "frequency_cm-1": 22, "speed_km_per_s": 4.0, "lifetime_ps": 140, "percent_of_heat": 3.2}, {"branch": 1, "at": "q = (1/9, 0, 0)", "equivalent_wavevectors": 4, "frequency_cm-1": 13, "speed_km_per_s": 2.3, "lifetime_ps": 140, "percent_of_heat": 2.4}, {"branch": 1, "at": "q = (1/9, 1/9, 1/5)", "equivalent_wavevectors": 8, "frequency_cm-1": 20, "speed_km_per_s": 2.0, "lifetime_ps": 88, "percent_of_heat": 1.7}, {"branch": 3, "at": "q = (1/9, 1/9, 1/5)", "equivalent_wavevectors": 8, "frequency_cm-1": 42, "speed_km_per_s": 4.0, "lifetime_ps": 21, "percent_of_heat": 1.7}, {"branch": 2, "at": "q = (1/9, 0, 1/5)", "equivalent_wavevectors": 8, "frequency_cm-1": 19, "speed_km_per_s": 2.3, "lifetime_ps": 54, "percent_of_heat": 1.6}], "heat_capacity_weighted_anharmonic_linewidth_percent_of_frequency": 1.0, "cubic_forces_at_classical_thermal_displacements_percent_of_harmonic": 21, "four_phonon_percent_of_heat_carrying_phonons_scattering": 6, "tunnelling_percent_of_conductivity": 2}, "structure": {"cell": {"a": 6.305, "c": 12.387}, "sites": [["Hf", "4d", 0, 0.5, 0.25], ["Ti", "2a", 0, 0, 0], ["Pt", "8i", 0.2299, 0.2299, 0.1284], ["Sb", "4c", 0, 0.5, 0], ["Sb", "4e", 0, 0, 0.2685]], "relaxed_in": "r²SCAN", "starting_structure": "a calculated one from the Open Quantum Materials Database"}, "ground_state": {"method": "r²SCAN", "program": "dft", "energy_above_hull_meV_per_atom": 4, "magnetic_order": "none"}, "notes_on_the_results": {"notes": ["The conductivity would be 7% higher without four-phonon scattering, and unchanged in the relaxation-time approximation.", "Our own correction for the longest sound waves, which phono3py's mesh samples poorly, gives 12% of the conductivity.", "The grains' walls are taken to scatter every phonon. The conductivity in grains includes 0.12 W/(m K) of tunnelling, which was calculated again with the walls' scattering added to the modes' widths. The values by axis within one grain include tunnelling.", "By the fitted force constants, the lowest optical mode at Γ is 91 cm⁻¹, with 64% of its kinetic energy on Pt, 22% on Sb (20% on Sb1) and 14% on Hf; and the lowest mode of the waves that double the cell, at the zone-boundary point q = (0, 0, 1), is 49 cm⁻¹, moving the atoms mostly perpendicular to c, with 45% of its kinetic energy on Pt, 29% on Hf and 26% on Sb (16% on Sb2 and 10% on Sb1). A mode can be low because its atoms are heavy, so these shares needn't show which atom is held most loosely.", "A separate calculation of its harmonic spectrum, by frozen waves, found no imaginary mode at its own wavevectors.", "The remaining notes are on the crystal's structure and ground state.", "Without spin–orbit coupling, a narrow gap in r²SCAN of a compound of Sb, Te, Hg or Tl can be too wide as well as too narrow."]}, "run_times": {"this_property": ["Drawing of randomly displaced supercells: 2 s on 4 vCPUs (AMD EPYC).", "r²SCAN single point, 118 runs: from 12 s (33 atoms, 12 k-points) to 53 s (55 atoms, 12 k-points) on 16 vCPUs, summing to 44 min.", "r²SCAN single point, 12 runs (33 atoms, 9 k-points): 31 to 41 s each on 4 vCPUs (AMD EPYC), summing to 7.4 min.", "r²SCAN DFPT permittivity and Born charges with their ground state (11 atoms, 5×5×5 k-mesh, further k-points of its own for the field's response): 41 s on 16 vCPUs (AMD EPYC).", "phono3py and FourPhonon, phonon Boltzmann transport with three-phonon scattering and randomly sampled four-phonon processes, after a fit of force constants to given forces (11 atoms, 810 three-phonon q-points): 3.5 min on 16 vCPUs (AMD EPYC).", "Together these used 13 vCPU-hours."]}}